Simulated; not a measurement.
{"formula": "TiCuZnIn", "space_group": "Pmmm", "property": "optical response and colour of a metal", "method": {"name": "r²SCAN", "program": "dft", "known_error": "In our tests on 21 metals, its reflectance near 633 nm missed the measured one by 4 percentage points in the median, but by 19 to 28 in copper, TiN and AuAl₂, and in an earlier test by 38 in VN."}, "notes": ["The spectrum is that of independent particles, without local fields or spin–orbit coupling. The free electrons' damping isn't calculated, but taken as 0.1 eV. The transitions between bands are smeared by 0.1 eV, and their lifetimes, which would smooth peaks and dips, are left out.", "A reflectance is a flat surface's at normal incidence, and the colour is that of its mirror reflection in daylight. They and ε are means over polarisations. The film is free-standing and has that mean ε, and the sunlight is AM1.5G. The sphere is far smaller than the wavelength, and a value for a range is a mean over photon energy. The dip is the lowest clear local minimum from 390 to 750 nm, and its place is only rough.", "r²SCAN puts the filled d bands of Cu too high, so any transitions from them begin too low, in a true metal by some tenths of an eV. These are the figures of the magnetic order that is given, and can change much with that order. The plasma energy and colour can be far off if the moments are false.", "The lowest plasmon is taken as the first energy at which ε₁ rises through zero with an ε₂ under 2, or under 5 if that zero is sharp. The strongest peak of energy loss can lie far higher. Over 8 eV ε₁ often grazes zero, so the plasmon can be many eV wide, and another zero could have counted. Its energy hasn't been tested against measurement."], "caution": "The crystal's structure or ground state is in some doubt; see the notes after the results.", "structure": {"cell": {"a": 4.011, "b": 3.889, "c": 4.102}, "sites": [["Ti", "1a", 0, 0, 0], ["Cu", "1g", 0, 0.5, 0.5], ["Zn", "1f", 0.5, 0.5, 0], ["In", "1d", 0.5, 0, 0.5]], "relaxed_in": "r²SCAN", "starting_structure": "a calculated one from the Alexandria database"}, "values": {"unscreened_plasma_energy_of_free_electrons_eV": 3.19, "least_unscreened_plasma_energy_over_polarisations_eV": 2.92, "polarisation_of_plasmon_and_onset": "along b", "lowest_plasmon_eV": 13.56, "interband_onset_eV": null, "reflectance_percent": {"450 nm": 43, "550 nm": 39, "633 nm": 47, "650 nm": 49}, "permittivity_at_633_nm": {"ε1": -0.06, "ε2": 12}, "dip_in_reflectance": {"wavelength_nm": 530, "reflectance_percent": 38}, "interband_ε2": {"0.5 eV": 74, "0.75 eV": 65, "1 eV": 38, "1.25 eV": 25, "1.5 eV": 20, "2 eV": 11, "3 eV": 14, "5 eV": 11}, "plasmonic_quality_−ε1/ε2_at_633_nm": 0.0, "colour_CIELAB": {"L*": 70, "a*": 6, "b*": -3, "C*": 7}, "sunlight_absorbed_by_an_opaque_piece_percent": 45, "daylight_through_a_10_nm_film_percent": 37, "width_of_hyperbolic_range_eV": 0.0, "absorption_of_a_small_sphere_in_water_um2_per_um3": {"400 to 700 nm": 15, "700 to 1350 nm": 6.2}, "mean_interband_ε2_from_800_to_2500_nm": 43}, "ground_state": {"method": "r²SCAN", "program": "dft", "energy_above_hull_meV_per_atom": 90, "magnetic_order": "antiferromagnetic"}, "notes_on_the_results": {"notes": ["The free electrons' plasma energy is 3.19 eV (3.1 along a, 3.5 along b and 2.9 along c). The plasmon is given for light polarised along b, where the crystal conducts best. That polarisation's ε₁ first rises through zero at 2.12 eV, but with an ε₂ of 8.1 that is too damped to count as a plasmon. The lowest zero that is sharp, or has little loss, is the plasmon at 13.56 eV.", "Up to 8 eV, the mean ε₂ of the transitions between bands has a local peak of 17 at 3.8 eV. For light polarised along b, the ε₂ of the transitions between bands is already over 1 at 0.3 eV, the lowest energy that is looked at, so no onset is given. A clear window, in which it stays under 1 just above the plasmon, is looked for only where the plasmon lies under 5 eV.", "At 633 nm, by axis, ε is 3.1 + 13i along a, −3.8 + 9.0i along b and 0.58 + 14i along c. Depending on the polarisation, it reflects 42% along a, 51% along b and 46% along c, a contrast of 9 points.", "Between 0.5 and 5 eV, a small sphere of it in water absorbs with its most prominent peak at 2.04 eV, where its cross-section for each volume is 18 μm² per μm³ and ε is −1.8 + 8.3i for the polarisation that absorbs most. By 5 eV that cross-section has risen further, to 47. The sphere's plasmon needs ε₁ near −3.5 and a small ε₂.", "From 3.80 eV to 4.42 eV, ε₁ is negative for one polarisation and positive for another, and that is the widest of several such stretches. But to count as hyperbolic it has to be larger in size than ε₂ in both, and no such range is 0.05 eV wide. Within that stretch it comes nearest at 4.08 eV, where ε is −2.1 + 16i along a, −0.32 + 18i along b and 1.8 + 15i along c.", "The remaining notes are on the crystal's structure and ground state.", "Only some starts reach its moments, and DFT often gives such a metal moments that the real one lacks, so this one's may not be real."]}, "run_times": {"this_property": ["r²SCAN single point with independent-particle optics (8 atoms, 9×9×9 k-mesh, 107 bands, k·p interpolation between the k-points, spin-polarised): 53 s on 16 vCPUs (AMD EPYC)."]}}